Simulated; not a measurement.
{"formula": "NbV2W3", "space_group": "C2/m", "property": "optical response and colour of a metal", "method": {"name": "r²SCAN", "program": "dft", "known_error": "In our tests on 21 metals, its reflectance near 633 nm missed the measured one by 4 percentage points in the median, but by 19 to 28 in copper, TiN and AuAl₂, and in an earlier test by 38 in VN."}, "notes": ["The spectrum is that of independent particles, without local fields or spin–orbit coupling. The free electrons' damping isn't calculated, but taken as 0.1 eV. The transitions between bands are smeared by 0.1 eV, and their lifetimes, which would smooth peaks and dips, are left out.", "A reflectance is a flat surface's at normal incidence, and the colour is that of its mirror reflection in daylight. They and ε are means over polarisations. The film is free-standing and has that mean ε, and the sunlight is AM1.5G. The sphere is far smaller than the wavelength, and a value for a range is a mean over photon energy.", "The lowest plasmon is taken as the first energy at which ε₁ rises through zero with an ε₂ under 2, or under 5 if that zero is sharp. The strongest peak of energy loss can lie far higher. Over 8 eV ε₁ often grazes zero, so the plasmon can be many eV wide, and another zero could have counted. Its energy hasn't been tested against measurement."], "values": {"unscreened_plasma_energy_of_free_electrons_eV": 5.99, "least_unscreened_plasma_energy_over_polarisations_eV": 5.49, "polarisation_of_plasmon_and_onset": "in the direction in which the crystal conducts best", "lowest_plasmon_eV": 15.43, "interband_onset_eV": null, "reflectance_percent": {"450 nm": 56, "550 nm": 56, "633 nm": 58, "650 nm": 59}, "permittivity_at_633_nm": {"ε1": -1.5, "ε2": 25}, "interband_ε2": {"0.5 eV": 80, "0.75 eV": 41, "1 eV": 31, "1.25 eV": 29, "1.5 eV": 28, "2 eV": 24, "3 eV": 21, "5 eV": 19}, "plasmonic_quality_−ε1/ε2_at_633_nm": 0.06, "colour_CIELAB": {"L*": 80, "a*": 1, "b*": 1, "C*": 2}, "sunlight_absorbed_by_an_opaque_piece_percent": 35, "daylight_through_a_10_nm_film_percent": 18, "width_of_hyperbolic_range_eV": 0.0, "absorption_of_a_small_sphere_in_water_um2_per_um3": {"400 to 700 nm": 11, "700 to 1350 nm": 4.4}, "mean_interband_ε2_from_800_to_2500_nm": 38}, "structure": {"cell": {"a": 15.937, "b": 3.135, "c": 8.801, "beta": 123.1}, "sites": [["Nb", "4i", 0.0825, 0, 0.4627], ["V", "4i", 0.2495, 0, 0.8788], ["V", "4i", 0.4114, 0, 0.2793], ["W", "4i", 0.0861, 0, 0.9574], ["W", "4i", 0.2491, 0, 0.3704], ["W", "4i", 0.4163, 0, 0.7944]], "relaxed_in": "r²SCAN", "starting_structure": "a calculated one from the Alexandria database"}, "ground_state": {"method": "r²SCAN", "program": "dft", "energy_above_hull_meV_per_atom": 58, "magnetic_order": "none"}, "notes_on_the_results": {"notes": ["The free electrons' plasma energy is 5.99 eV (6.8 along b, 5.7 at 21° from a and 5.5 at 54° from c). The plasmon is given for light polarised in the direction in which the crystal conducts best. That polarisation's ε₁ first rises through zero at 2.10 eV, but with an ε₂ of 24 that is too damped to count as a plasmon. The lowest zero that is sharp, or has little loss, is the plasmon at 15.43 eV.", "For light polarised in the direction in which the crystal conducts best, the ε₂ of the transitions between bands is already over 1 at 0.3 eV, the lowest energy that is looked at, so no onset is given. A clear window, in which it stays under 1 just above the plasmon, is looked for only where the plasmon lies under 5 eV.", "The absorption of a small sphere of it in water has no strong, clear peak between 0.5 and 5 eV, but rises to 27 μm² per μm³ by 5 eV. The sphere's plasmon needs ε₁ near −3.5 and a small ε₂.", "From 3.04 eV to 3.75 eV, ε₁ is negative for one polarisation and positive for another, and that is the widest of several such stretches. But to count as hyperbolic it has to be larger in size than ε₂ in both, and no such range is 0.05 eV wide. Within that stretch it comes nearest at 3.52 eV, where ε is −0.71 + 18i at 19° from a and 1.2 + 19i at 14° from c."]}, "run_times": {"this_property": ["r²SCAN single point with independent-particle optics (12 atoms, 375 k-points, 200 bands, k·p interpolation between the k-points): 2.8 min on 16 vCPUs (Intel Xeon)."]}}